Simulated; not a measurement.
{"formula": "Mn3Sn", "space_group": "Cmcm", "property": "the elastic constants, and the bulk, shear and Young's moduli", "method": {"name": "small strains, starting from the crystal as relaxed in r²SCAN+D4", "program": "our DFT code", "run_in": "r²SCAN+D4", "as_run": ["Our DFT code strained the relaxed crystal, in r²SCAN+D4."], "by_quantity": ["elastic constant C₁₁, elastic constant C₁₂, elastic constant C₁₃, elastic constant C₃₃, elastic constant C₄₄, elastic constant C₆₆: r²SCAN+D4; in the listed cell's axes, as a mean over any domains of the calculated Cmcm structure"], "in_general": "The cell is strained slightly along each independent direction, its atoms are relaxed, and the elastic constants are read from the stresses, in the ground state's own method and magnetic order. The moduli are Hill's means for a dense polycrystal at 0 K. They say how a perfect crystal gives at first, and nothing of when it yields or breaks. Our DFT code, VASP or ABINIT gives the forces and stresses, and our own scripts fit the constants to them. Outside our DFT code they also relax the atoms, and they correct VASP's stress for its cutoff.", "caveats": ["Real crystals have a little extra Mn on the Sn sites. This is the ideal Mn₃Sn."]}, "notes": ["Our DFT code strained the relaxed crystal, in r²SCAN+D4."], "values": {"bulk_modulus_in_GPa": 73, "shear_modulus_in_GPa": 43, "Young's_modulus_in_GPa": 107}, "structure": {"cell": {"a": 5.717, "b": 9.859, "c": 4.648}, "sites": [["Mn", "4c", 0, 0.1493, 0.25], ["Mn", "8g", 0.2484, 0.9129, 0.25], ["Sn", "4c", 0, 0.6687, 0.25]], "relaxed_in": "r²SCAN+D4", "starting_structure": "a measured one from the Crystallography Open Database"}, "notes_on_the_results": {"notes": ["Elastic constants in GPa (atoms relaxed under strains of about 2%, x along a and y in the plane of a and b): C₁₁ = 128, C₁₂ = 41.3, C₁₃ = 44.7, C₂₂ = 129, C₂₃ = 39.2, C₃₃ = 151, C₄₄ = 36.2, C₅₅ = 41.2, C₆₆ = 43.2.", "A polycrystal, by Hill's mean: bulk modulus 73.0 GPa, shear modulus 42.7 GPa, Young's modulus 107 GPa, Poisson's ratio 0.26.", "A scan of these strained cells with the program dftd4 found no sharp step in D4."]}, "run_times": {"this_calculation": ["Our DFT code, r²SCAN+D4 relaxation in a fixed cell for the elastic constants, 7 runs (16 atoms, 858 k-points, spin-polarised): from 7.5 min (3 steps) to 22 min (5 steps) on 16 vCPUs, summing to 1.7 h.", "dftd4, D4 dispersion coefficients under strain (16 atoms): 1 s on 4 vCPUs (AMD EPYC).", "Together these used 27 vCPU-hours."]}}